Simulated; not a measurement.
{"formula": "RaSr3Co4O12", "space_group": "P1", "property": "effective masses", "method": {"name": "r²SCAN+U without spin–orbit coupling or phonons, as the bare bands' conductivity masses, averaged over each edge's carriers at 300 K", "program": "The DFT code and BoltzTraP2 26.3.1"}, "notes": ["A carrier's mass is the harmonic mean over directions.", "The distance to the next band is the least at one k-point, among the states within 0.1 eV of the edge.", "Spin–orbit coupling on its heavy atoms can change the masses markedly.", "The moments are held in their order, which a real crystal may have lost at 300 K. Another order, even of nearly the same energy, can halve or double a heavy mass.", "Values are capped at 50 mₑ. A heavier mass is only rough, and the interpolation's noise can make it far too light.", "These masses can depend strongly on the U, and with the same U two codes differed by a quarter in one of our tests. Real carriers in such a crystal may hop as small polarons, which are left out.", "The remaining notes are on the crystal's structure and ground state.", "Nearly all the compounds of Ra from which the hull is built are copies of like elements' compounds, so a missing competing phase is likelier than usual.", "In our tests on oxides, the gap in r²SCAN with a U missed measured ones by 0.5 eV on average, and was about as often too wide as too narrow.", "r²SCAN+U can choose the wrong magnetic order, or give one to a crystal that really has none.", "With a U, an order of the d orbitals can distort a crystal far more than it really does."], "caution": "Some of these results are doubtful; see the notes after them.", "structure": {"cell": {"a": 4.852, "b": 5.535, "c": 9.487, "alpha": 90.03, "beta": 92.03, "gamma": 90}, "sites": [["Ra", "1a", 0, 0, 0], ["Sr", "1a", 0.013, 0.5003, 0.5023], ["Sr", "1a", 0.4889, 0.499, 0.17], ["Sr", "1a", 0.5257, 0.9998, 0.6663], ["Co", "1a", 0.1956, 0.5, 0.8271], ["Co", "1a", 0.3487, 0.0001, 0.343], ["Co", "1a", 0.6953, 0.5, 0.8272], ["Co", "1a", 0.8491, 0.0005, 0.3424], ["O", "1a", 0.0878, 0.2279, 0.2698], ["O", "1a", 0.0989, 0.7725, 0.2703], ["O", "1a", 0.1214, 0.0008, 0.4931], ["O", "1a", 0.4214, 0.5001, 0.678], ["O", "1a", 0.4572, 0.2777, 0.9047], ["O", "1a", 0.457, 0.7223, 0.9049], ["O", "1a", 0.5762, 0.0003, 0.1916], ["O", "1a", 0.6072, 0.2247, 0.4159], ["O", "1a", 0.6168, 0.7764, 0.4163], ["O", "1a", 0.9303, 0.7204, 0.7484], ["O", "1a", 0.9305, 0.2796, 0.7482], ["O", "1a", 0.9669, 0.5001, 0.9782]], "relaxed_in": "r²SCAN+U (U = 2.3 eV on Co)", "starting_structure": "a guess, made by putting other elements into another crystal's structure, with its cell estimated from like compounds, by learned potentials and a fit to DFT's volumes"}, "values": {"electron_mass_mₑ": 20, "electron_masses_by_direction_mₑ": {"at 14° from a": 9.3, "at 8° from [111]": 26, "at 28° from [01−1]": "over 50"}, "electron_density_of_states_mass_mₑ": 10, "effective_density_of_conduction_states_at_300_K_per_cm3": 8e+20, "distance_to_the_next_conduction_band_of_its_spin_eV": 0.01, "hole_mass_mₑ": 5.5, "hole_masses_by_direction_mₑ": {"at 16° from the normal to the ac plane": 3.8, "along a": 5.4, "at 16° from the normal to the ab plane": 10}, "hole_density_of_states_mass_mₑ": 4.1, "effective_density_of_valence_states_at_300_K_per_cm3": 2.1e+20, "distance_to_the_next_valence_band_of_its_spin_eV": 0.02}, "ground_state": {"method": "r²SCAN+U", "program": "dft", "energy_above_hull_meV_per_atom": 17, "magnetic_order": "antiferromagnetic", "kind_of_order_is_decided_in_this_method": false}, "notes_on_the_results": {"notes": ["Electrons: 9.31 mₑ at 14° from a, 26.3 at 8° from [111] and 210 at 28° from [01−1], with a harmonic mean of 20.0. Their density-of-states mass, with all bands and valleys, is 10.1 mₑ. At the edge's own wavevector, the next band of its spin lies 0.07 eV higher. Among the states within 0.1 eV of the edge, that vertical distance falls to about 0.01 eV.", "The gap of these bands, 1.61 eV, is well under HSE06's, 2.77, but HSE06 can overstate the gaps of such compounds, so either may be the nearer.", "The magnetic cell is twice as large as the crystal's primitive cell. That folds the bands, so the next band can be the same one, brought from another wavevector.", "The remaining notes are on the crystal's structure and ground state.", "The crystal's structure is within 0.1 Å of space group Pm.", "The crystal's relaxation began in space group Pm with 20 atoms in the primitive cell, and didn't keep that symmetry.", "The magnetic order is undecided, since the lowest states are too close to rank with confidence."], "on_the_method": {"known_error": "We have no test on magnets or on bands as narrow as its electrons' and holes', whose masses depend strongly on the functional and the U, and whose real carriers often hop as small polarons."}}, "run_times": {"this_property": ["r²SCAN+U single point with band energies, 6 runs (40 atoms, 80 k-points, spin-polarised): from 8.1 min (bands at 58 k-points) to 18 min (bands at 179 k-points) on 16 vCPUs (Intel Xeon), summing to 81 min.", "BoltzTraP2, band interpolation and Boltzmann transport (40 atoms, 30 bands, 209 irreducible k-points): 7 s on 4 vCPUs (Intel Xeon).", "Together these used 22 vCPU-hours."]}}